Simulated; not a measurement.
{"formula": "Ta2Co3Ru3", "space_group": "Pmmm", "property": "magnetic ground state among collinear orders", "method": {"name": "r²SCAN", "program": "dft", "known_error": "On metals of V to Ni other than oxides and halides in our tests, it told rightly whether a magnet has a net moment or is an antiferromagnet in 82 of 96, made strong magnets' net moments 14% too large on average, and gave moments to 13 of 22 that have no magnetic order. Its competing phases and elements may have used any of our builds. Put on one zero, their energies agreed within 0.13 meV per atom in nine of ten, but about one magnetic run in fifty ended in another state."}, "notes": ["The moments are spins alone, and a site's is that within a sphere whose radius is about 0.4 of its atom's shortest bond.", "A label such as Co1 counts that element's sites, in the structure's order.", "The values with spin–orbit coupling rest on a further run, with no atom moved and the spins started along c. All the others leave it out.", "r²SCAN puts the magnetic metals Cr, Fe and Co too low in energy beside many of their compounds, so one that has been made can seem unstable, most of all where that element is among its competing phases.", "Plain r²SCAN's moments in the antiferromagnetic metals that we tested were about right where the measured ones are large, but 1 to 2 μB too high where those are about 2 μB or less. Plain r²SCAN also gives moments, small or large, to many metals that have no magnetic order."], "caution": "Some of these results are doubtful; see the notes after them.", "values": {"magnetic_order": "antiferromagnetic", "kind_of_order_is_decided_in_this_method": true, "net_moment_μB_per_formula_unit": 0.0, "site_moments_μB": {"Co1": [1.46, -1.46], "Co2": [1.4, -1.4], "Ru1": [0.31, -0.31]}, "with_spin_orbit": {"sizes_of_spin_moments_μB": {"Co": 1.42, "Ru": {"from": 0.0, "to": 0.29}}}, "without_it_on_the_same_k_points": {"sizes_of_spin_moments_μB": {"Co": 1.42, "Ru": {"from": 0.0, "to": 0.3}}}, "list_of_orders": [{"order": "the ground state's order (spins opposed in all of the Co1–Co2 pairs at 2.66 Å, all of the Co1–Co1 pairs at 3.74 Å and none of the Co2–Co2 pairs at 3.84 Å)", "energy_meV_per_magnetic_atom": -75}, {"order": "spins opposed in all of the Co1–Co2 pairs at 2.66 Å, none of the Co1–Co1 pairs at 3.74 Å and none of the Co2–Co2 pairs at 3.84 Å", "energy_meV_per_magnetic_atom": -50}, {"order": "spins opposed in half of the Co1–Co2 pairs at 2.66 Å, all of the Co1–Co1 pairs at 3.74 Å and all of the Co2–Co2 pairs at 3.84 Å", "energy_meV_per_magnetic_atom": -8.1}, {"order": "parallel spins", "energy_meV_per_magnetic_atom": 0}]}, "structure": {"cell": {"a": 3.737, "b": 3.838, "c": 7.516}, "sites": [["Ta", "2q", 0, 0, 0.2492], ["Co", "1b", 0.5, 0, 0], ["Co", "2t", 0.5, 0.5, 0.2449], ["Ru", "1d", 0.5, 0, 0.5], ["Ru", "1e", 0, 0.5, 0], ["Ru", "1g", 0, 0.5, 0.5]], "relaxed_in": "r²SCAN", "starting_structure": "a calculated one from the Alexandria database"}, "ground_state": {"method": "r²SCAN", "program": "dft", "energy_above_hull_meV_per_atom": 101}, "notes_on_the_results": {"notes": ["By their coarse meshes of k-points, the list's energies can be several meV off.", "Spins are opposed in all of the Co1–Co2 pairs at 2.66 Å and in none of the Co2–Co2 pairs at 3.68 Å. The spins form alternating (120) layers, 1.7 Å apart.", "This is the lowest state found from 25 collinear starts. The list's distances and energies, per Co, are from rougher runs with fewer k-points, on one structure close to the final one. With the two compared states relaxed and with the full k-points, this state lies 41 meV per Co below parallel spins. The list leaves out further states, from +8.2 up."]}}